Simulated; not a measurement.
{"formula": "V3Rh2Ir", "space_group": "Cmmm", "property": "plasma frequency and Fermi velocity", "method": {"name": "r²SCAN", "program": "The DFT code and BoltzTraP2 26.3.1", "known_error": "In our tests on 28 metals, its plasma frequencies missed the measured ones by 13% in the median and were mostly too high, most of all in the magnets Fe and FeSn, at 1.7 and 2.6 times the measured."}, "notes": ["The sums over the Fermi surface are at 300 K, without spin–orbit coupling. The plasma frequency is Drude's, unscreened. All electrons are taken to have one mean free path λ, which isn't calculated. Correlations that make electrons heavier are left out.", "These are the figures of the magnetic order that is given, and can change much with that order.", "The remaining notes are on the crystal's structure and ground state.", "r²SCAN can give a metal moments that are too large, or that the real one lacks, and can choose the wrong order."], "caution": "Some of these results are doubtful; see the notes after them.", "values": {"plasma_frequency_eV": 3.99, "rms_fermi_velocity_1e5_m_per_s": 3.13, "resistivity_times_mean_free_path_1e-16_ohm_m2": 11.0, "lowest_plasma_frequency_eV": 3.79, "highest_plasma_frequency_eV": 4.24, "resistivity_times_mean_free_path_along_best_axis_1e-16_ohm_m2": 10.1, "resistivity_times_mean_free_path_along_worst_axis_1e-16_ohm_m2": 11.8}, "structure": {"cell": {"a": 3.87, "b": 11.682, "c": 7.229}, "sites": [["V", "4k", 0, 0, 0.2505], ["V", "8n", 0, 0.332, 0.2503], ["Rh", "2b", 0.5, 0, 0], ["Rh", "2c", 0.5, 0, 0.5], ["Rh", "4i", 0, 0.1668, 0], ["Ir", "4j", 0, 0.166, 0.5]], "relaxed_in": "r²SCAN", "starting_structure": "a calculated one from the Alexandria database"}, "ground_state": {"method": "r²SCAN", "program": "dft", "energy_above_hull_meV_per_atom": 40, "magnetic_order": "antiferromagnetic"}, "notes_on_the_results": {"notes": ["The plasma frequency is 4.24 eV along a, 3.92 along c and 3.79 along b, with a root mean square of 3.99. On their own k-mesh, these sums have 0.85 states per eV and atom at the Fermi level.", "The resistivity times λ is 10.1 × 10⁻¹⁶ Ω m² along a, 11.3 along c and 11.8 along b, with a harmonic mean of 11.0.", "A check of the slopes at some points suggests that the interpolation makes the plasma frequency about 4% too low.", "The remaining notes are on the crystal's structure and ground state.", "In its magnetic order, a distortion strains the crystal by up to 0.3%, which is averaged out in the structure that is given."]}, "run_times": {"this_property": ["r²SCAN single point with band energies, 75 runs (24 atoms, 320 k-points, spin-polarised): from 94 s (bands at 78 k-points) to 10 min (bands at 260 k-points) on 16 vCPUs, summing to 3.6 h.", "BoltzTraP2, band interpolation and Boltzmann transport, 4 runs (24 atoms): from 5 s (36 bands, 78 irreducible k-points) to 13 s (38 bands, 1,316 irreducible k-points) on 4 vCPUs (Intel Xeon), summing to 30 s.", "BoltzTraP2, band interpolation and Boltzmann transport, 2 runs (24 atoms, 38 bands): 68 s (3,668 irreducible k-points) and 8.2 min (10,396 irreducible k-points) on 32 vCPUs (AMD EPYC).", "Together these used 62 vCPU-hours."]}}